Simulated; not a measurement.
{"material": "amorphous SiO₂/largely crystalline HfO₂ with an oxide layer of Sn, at 3.6×10¹⁴ cations/cm²", "family": "thinner and thicker dipole layers between amorphous silica and largely crystalline hafnia", "design": {"dopant": "Sn", "codopant": null, "share": 50, "cations": 4}, "added_cations_1e14_per_cm2": {"Sn": 3.63}, "method": "Learned potentials made this structure. NEP89 quenched the two films, and PET-MAD relaxed them, and then, with every mass set to 25 u, melted the middle of the stack at 5000 K, held it at 3200 K for 4.5 ps, cooled it to 1400 K in 9 ps and then to 100 K, and relaxed it. r²SCAN in our DFT code at 500 eV (PAW, Γ point, dipole correction) then relaxed it for up to 12 steps, towards 0.12 eV/Å. Atoms tagged 0 stayed where the potentials put them, and those tagged 2 moved as one body. The undoped stacks' and crystalline oxides' values were calculated beforehand in our DFT code, with the same PAW files. A threshold shift is the vacuum step of a blank, which is the same stack with a layer of HfO₂, less this stack's. The blank's layer has as many cations as this one. What HSE06 adds to the blank is taken from a blank with eight. No cell was tested for whether bonds still join the silica to the hafnia.", "check_against_measurements": {"summary": "At these doses this method failed its check, on La, Al and Y. With 4 cations their shifts from the blank were 0.165 V off (root mean square), where predicting no shift gives 0.166, and with 12 they were 0.37 V off, against 0.29. From the stack with no layer, which wasn't the check's zero, they were 0.05 and 0.20 V off. At both doses the three came out in the measured order, and differences between them were 0.04 and 0.31 V off, against 0.26 and 0.47 for predicting none. The measured values were interpolated or scaled from other doses. The other elements, and the gap, thickness and energy, are unchecked.", "properties": {}}, "limits": "There is no silicon channel, gate metal or fixed charge, and the layer was put at the interface by hand. The potentials have no explicit long-range electrostatics. PET-MAD's energies favour large dipoles more than r²SCAN's do, so it probably exaggerates differences between layers. The slab's free faces can set its gap. The melt's height is fixed by an assumed volume for each oxide, which the added thickness mostly repeats.", "zero_of_the_shifts": "The blank only adds HfO₂ to HfO₂, which should shift nothing, yet its vacuum step lies 0.21 ± 0.05 V from that of the stack with no layer, for an unknown cause. So the zero of these shifts is unsure by about that much, and those from the blank were mostly more negative than the measured ones. This layer's mean shift is negative from the blank and positive from the stack with no layer, so the calculation doesn't show which way it moves a threshold.", "cells": 118, "threshold_shift_V": {"mean": -0.082, "standard_error": 0.066}, "added_thickness_angstrom": {"mean": 1.426, "standard_error": 0.024}, "slab_gap_r2SCAN_plus_HSE06_opening_eV": {"mean": 3.842, "standard_error": 0.076}, "energy_per_cation_from_crystalline_oxide_eV": {"mean": 0.918, "standard_error": 0.075}, "single_cells_shifts_V": [0.59, -0.36, 0.68, 0.72, 0.35, -0.39, -0.24, 0.06, -0.24, -1.33, -0.94, -0.19, 0.5, -0.36, 0.16, 0.62, 0.84, -0.29, -0.12, -0.76, -0.96, 0.1, -0.62, -1.27, 0.44, -0.3, 0.45, -1.18, 0.65, -0.51, -1.09, 0.64, -1.03, -2.06, -0.2, 1.08, -0.53, 0.59, 0.65, -0.52, 0.69, 0.19, 0.88, 0.59, 0.17, -0.1, -0.27, -0.53, -1.01, -0.68, 0.32, -1.47, -0.9, -0.58, -0.88, -0.62, 0.53, 0.24, -0.14, 0.09, 0.54, -0.5, 0.11, 0.24, 1.02, 1.03, 0.02, -0.73, 1.39, 0.45, -0.24, -0.16, 0.45, -0.2, -0.15, -0.01, 0.57, 0.09, -0.37, -0.42, -0.37, 0.39, 0.24, -0.44, 1.9, 0.06, -1.36, 1.67, -0.43, 0.07, 0.44, 0.18, -0.87, 1.32, -0.82, 0.47, -1.27, 0.63, -0.87, -0.38, -0.68, -0.38, -0.98, -0.31, -0.03, 0.01, 0.63, -0.21, -1.22, 0.31, 0.77, -0.11, 0.44, -2.05, 0.45, -0.8, 0.42, 0.17], "report": "Means over 118 cells, each ± its standard error. Learned potentials melted, quenched and relaxed them, and r²SCAN relaxed their middles further.\nLeft out: 10 because the gap was under 0.2 eV.\nThreshold shift from the blank: −0.08 ± 0.07 V. Single cells scatter by 0.72 V, with quartiles of −0.53, −0.11 and +0.45 V.\nThat is a dipole of −0.06 ± 0.05 D for each added cation, counted positive where the hafnia's side is positive.\nFrom the stack with no layer, the shift would be +0.11 ± 0.07 V. At this dose that zero came nearer the measurements, on the three elements that were compared.\nFormal ionic charges on the same atoms, with no electronic screening, would give −0.52 ± 0.38 V from the blank.\nIn 4 of the cells, HSE06 at fixed atoms moves the shift by −0.02 ± 0.01 V. That isn't included.\nNo measured shift was compared for Sn.\nSn: effective coordination number 4.7, with Sn–O bonds of 2.02 Å. Of its oxygens, 39% also bind Si and 64% Hf. Its depths have a standard deviation of 1.8 Å.\nAgainst the stack with no layer, Si–O–Si bridges change by −1.7 ± 0.2 a cell, and oxygens on just one Si by +3.5 ± 0.4. Against the blank, whose HfO₂ itself opens about two bridges, they change by −0.2 ± 0.2 and +0.5 ± 0.4.\nCells with an O–O bond: 7.\nThickness added to the stack with no layer: +1.43 ± 0.02 Å. The melt was held 1.39 Å taller, by an assumed 38.4 Å³ for each added cation with its oxygen, so this thickness mostly repeats an input.\nGap of the whole slab: 3.84 ± 0.08 eV, against 5.13 in the blank. It is r²SCAN's mean of 2.75 eV, plus the 1.09 eV that HSE06 adds in 4 of the cells.\nIn r²SCAN the highest filled state lies 94% on O, with 38% in the two unmelted outer layers. In r²SCAN the lowest empty state lies 56% on O, 34% on Sn, 6% on Hf, with 3% in the two unmelted outer layers. A state's shares are as our DFT code divides it among the atoms, and another division would give other shares.\nEnergy to take in a cation from SnO₂ (space group 136, relaxed in r²SCAN in VASP): +0.92 ± 0.08 eV. It includes what the fast quench leaves in the glass.\nThe blank's layer has as many cations as this one. What HSE06 adds to the blank is taken from a blank with eight. No cell was tested for whether bonds still join the silica to the hafnia.\nr²SCAN's root mean square force on the melted atoms was 0.21 eV/Å before it relaxed them. The largest force left in a cell has a median of 0.10 eV/Å, and is at most 1.67.", "run_times": ["melt and quench of 2 cells with the learned potential PET-MAD, 64 runs (156 atoms): 2,024 to 5,084 s each on 4 vCPUs (AMD EPYC, Intel Xeon).", "r²SCAN relaxation in our DFT code, 128 runs (156 atoms): 91 to 918 s each on 16 vCPUs (AMD EPYC, Intel Xeon).", "HSE06 single point in our DFT code, 4 runs (156 atoms): 401 to 711 s each on 16 vCPUs (AMD EPYC, Intel Xeon)."]}